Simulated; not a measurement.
{"formula": "Sc2Mn4Ga3C3", "space_group": "C2/c", "property": "relaxed structure and formation energy", "method": {"name": "r²SCAN", "program": "dft", "known_error": "On magnetic metals in our tests, it missed measured formation enthalpies by 0.08 eV per atom and volumes by 2% on average. Its competing phases and elements may have used any of our builds. Put on one zero, their energies agreed within 0.13 meV per atom in nine of ten, but about one magnetic run in fifty ended in another state."}, "notes": ["A learned potential took the relaxation's first steps, and DFT finished it. No distortion of lower symmetry was looked for, except any that an order of spins or orbitals brings, so the crystal may be unstable against one.", "The hull is built from a list of measured and predicted phases of these elements, in the same method. Most of those were relaxed by a learned potential and then loosely by DFT, which in a few left the potential's cell as it was.", "In our tests the cohesive energies of 22 transition metals missed by 0.4 eV per atom on average, and a compound carries its elements' errors in proportion.", "The states at the Fermi level are averaged over about 0.1 eV.", "A label such as Mn1 counts that element's sites, in the structure's order.", "Our list of phases has no other structure of this formula, so none was compared.", "r²SCAN can give a metal moments that are too large, or that the real one lacks, and can choose the wrong order."], "caution": "Some of these results are doubtful; see the notes after them.", "structure": {"cell": {"a": 9.025, "b": 5.211, "c": 13.058, "beta": 103.42}, "sites": [["Sc", "8f", 0.0432, 0.0813, 0.8874], ["Mn", "8f", 0.1088, 0.4088, 0.0762], ["Mn", "8f", 0.2286, 0.4206, 0.4238], ["Ga", "4e", 0, 0.4437, 0.25], ["Ga", "8f", 0.236, 0.1516, 0.2503], ["C", "4c", 0.25, 0.25, 0], ["C", "8f", 0.0875, 0.2623, 0.4998]], "relaxed_in": "r²SCAN", "before_relaxation": {"source": "a calculated one from the Open Quantum Materials Database", "space_group": "C2/c", "cell": {"a": 8.904, "b": 5.17, "c": 12.871, "beta": 103.47}, "sites": [["Sc", "8f", 0.0416, 0.0809, 0.8847], ["Mn", "8f", 0.1067, 0.4055, 0.0721], ["Mn", "8f", 0.2321, 0.4201, 0.4278], ["Ga", "4e", 0, 0.4322, 0.25], ["Ga", "8f", 0.2413, 0.1556, 0.2495], ["C", "4c", 0.25, 0.25, 0], ["C", "8f", 0.0881, 0.2649, 0.4999]]}}, "values": {"formation_energy_eV_per_atom": -0.408, "energy_above_hull_meV_per_atom": 0, "cohesive_energy_eV_per_atom": 4.77, "band_gap_eV": 0.0, "states_at_fermi_level_per_eV_per_atom": 0.33, "unenhanced_sommerfeld_coefficient_mJ_per_K2_per_mol_of_atoms": 0.77, "density_g_per_cm3": 6.17, "volume_Å3_per_atom": 12.44, "magnetic_order": "ferrimagnetic", "kind_of_order_is_decided_in_this_method": true, "net_moment_μB_per_formula_unit": 1.6, "dimensions_of_bonding": 3, "is_polar": false, "nearest_neighbours_Å": {"Mn–C": 1.97, "Sc–C": 2.27, "Ga–Ga": 2.62}, "neighbours": {"Sc": "3 C (1 at 2.27 and 2 at 2.29 Å), 8 Mn at 2.94 to 3.08 Å, 6 Ga at 2.99 to 3.29 Å and 2 Sc at 3.32 and 3.49 Å", "Mn1 and Mn2": "3 C at 1.97 Å, 5 Mn at 2.63 to 3.05 Å, 3 Ga at 2.66 to 2.69 Å and 4 Sc at 2.94 to 3.08 Å", "Ga1 and Ga2": "4 Ga at 2.62 Å, 4 Mn at 2.66 to 2.69 Å and 4 Sc at 2.99 to 3.29 Å", "C1 and C2": "4 Mn at 1.97 Å and 2 Sc at 2.27 to 2.29 Å [CMn₄Sc₂ octahedron, angles 84 to 101°]"}, "lowest_mixture_of_other_formulas": [{"formula": "MnGa", "space_group": "P4/mmm", "share_of_atoms": 0.444, "formation_energy_eV_per_atom": -0.236, "structure_is_from": "the Materials Project"}, {"formula": "Sc3MnC4", "space_group": "Immm", "share_of_atoms": 0.444, "formation_energy_eV_per_atom": -0.554, "structure_is_by_analogy": true}, {"formula": "Mn2GaC", "space_group": "P6_3/mmc", "share_of_atoms": 0.111, "formation_energy_eV_per_atom": -0.173, "structure_is_by_analogy": true}], "energy_above_that_mixture_meV_per_atom": -38}, "notes_on_the_results": {"notes": ["Through its 3 C, Sc shares edges with 1 Sc and 2 Mn, and corners with 1 Sc (Sc–C–Sc 180°) and 8 Mn. Through its 3 C, each Mn shares edges with 1 Sc and 2 Mn, and corners with 4 Sc and 5 Mn (Mn–C–Mn 96 to 180°). That count leaves out Ga.", "The formation energy is relative to hcp Sc (ferromagnetic in r²SCAN, unlike the real metal; the moments lower that metal by about 40 meV per Sc atom), antiferromagnetic δ-Mn (lower in r²SCAN than its usual form), α-Ga and graphite.", "The relaxed crystal is itself among the listed phases, one from OQMD.", "In its magnetic order, a distortion shifts atoms by up to 0.06 Å, which is averaged out in the structure that is given."]}, "run_times": {"relaxation_and_ground_state": ["The learned potential PET-OMat, first guess at the structure, which DFT may not use (24 atoms): 11 s on 4 vCPUs (Intel Xeon).", "r²SCAN single point (24 atoms, 36 k-points, spin-polarised): 42 s on 4 vCPUs (Intel Xeon).", "r²SCAN single point, 64 runs: from 8 s (24 atoms, 120 k-points, light settings) to 1.8 min (24 atoms, 300 k-points, spin-polarised) on 16 vCPUs, summing to 42 min.", "r²SCAN relaxation, 8 runs (24 atoms, 144 k-points): from 25 s (6 steps) to 2.2 min (spin-polarised, 10 steps) on 16 vCPUs, summing to 11 min.", "r²SCAN single point with band energies (24 atoms, 300 k-points, bands at 201 k-points, spin-polarised): 2.7 min on 16 vCPUs (Intel Xeon).", "Together these used 15 vCPU-hours."]}}